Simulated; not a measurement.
{"material": "HfOs on Cd₂SeTe(110)", "family": "metallic compounds on III–V and II–VI semiconductors", "design": {"semiconductor": "Cd2SeTe", "face": "(110)", "contact": "HfOs"}, "name": "HfOs on Cd₂SeTe(110)", "semiconductor": "Cd2SeTe", "semiconductor_face": "(110)", "contact": "HfOs", "contact_structure": "relaxed from COD 1523505", "contact_space_group": "Pm-3m", "spin": "none, so any magnetic order is left out", "terminating_element": null, "segregated_element": null, "method": "Periodic cells of alternating semiconductor and contact, each with two interfaces and its own orientation of the contact, which takes the strain. The learned potential PET-MAD chose each cell's endings and arrangement. Our DFT code then relaxed all but the semiconductor's middle in r²SCAN (PAW, 480 eV). A barrier joins r²SCAN's Fermi level to the bulk's HSE06 band edges through the electrostatic potential in that middle, with spin–orbit coupling in the valence edge. It and the interface energy are means of the cell's two interfaces. The interface energy is against the bulk semiconductor and the strained contact, whose strain energy is the learned potential's, at the chemical potentials given, which are in the middle of any range that is left free, and against the pure element for any added atoms. That with no reservoir has each cell at the potentials that favour it least, of those that the two crystals allow with the difference between the two mixed elements held as given. A relaxation has settled once its forces are under 0.12 eV/Å and the next step promises under 0.03 eV, or once they are under 0.35 eV/Å and two steps have gained under 0.03 eV.", "check_against_measurements": {"summary": "This method failed its comparison with measurements on such contacts. Against 47 published barriers of cleanly laid contacts on III–V crystals, nearly all pure metals and two on an antimony-covered face, it was 0.30 eV off (root mean square), and 0.19 eV too low on average. The difference between two contacts on one crystal was 0.22 eV off, which is worse than the 0.17 eV of predicting none, though the difference between two semiconductors under one metal did beat that. These compounds, the ordered alloys and interface energies are unchecked. So these values are this method's, and aren't known to be a real contact's.", "properties": {}}, "notes": ["with one cell, the barrier is that of the arrangement found, and another search could give a different one", "every interface is clean and at 0 K; the search lets the outer 3 to 4 Å of each crystal mix, which for a reactive metal can take up most or all of the contact, as that may be only 11 Å thick", "the search is short and can miss the lowest arrangement, and the barriers have no image lowering or band bending", "the k-mesh is shifted to leave out the zone's centre, so states at a band's very edge aren't sampled; a negative barrier means that the Fermi level lies in the band, and its size is rough", "VASP supplied the band edges' small steps from the k-mesh to the true extrema, and the spin–orbit shift", "the two mixed elements' chemical potentials differ as the energies of formation of CdSe and CdTe do, or as nearly as the contact allows", "Cd₂SeTe is an ordered crystal, which stands for the alloy with equal parts", "a parent compound's calculated gap is 0.2 to 0.4 eV too narrow, so this crystal's is probably narrower than the real alloy's", "the comparison with measurements above has no II–VI crystal; in a separate one, electron barriers on ZnS, ZnTe and CdTe were nearly 0.4 eV too low"], "caution": "Some of these results are doubtful; see the notes after them.", "electron_barrier_eV": -0.28, "hole_barrier_eV": 1.38, "hse06_band_gap_eV": 1.1, "interface_energy_J_per_m2": 0.57, "interface_energy_with_no_reservoir_J_per_m2": 1.39, "values_are": "means over the cells", "cells_without_a_result": 0, "barrier_standard_error_eV": 0.24, "barrier_standard_error_is": "from the difference between a cell's two interfaces", "chemical_potentials_against_the_elements_eV": {"Cd": -0.55, "Se": -0.95, "Te": -0.55, "Hf": -0.77, "Os": -0.77}, "cells": [{"contact_face": "(100)", "contact_strains_percent": [4.0, -2.5], "area_angstrom2": 85.4, "formula": "Cd29Hf39Os32Se20Te15", "electron_barrier_eV": -0.28, "hole_barrier_eV": 1.38, "interface_energy_J_per_m2": 0.57, "rough_electron_barriers_at_the_semiconductors_upper_and_lower_faces_from_the_field_in_its_middle_eV": [-0.52, -0.04], "depth_of_the_deepest_atom_whose_bonding_differs_from_the_bulks_angstrom": 4.4, "k_mesh": [4, 2, 1], "largest_force_eV_per_angstrom": 0.095, "relaxation_settled": true, "thickest_mixed_layer_angstrom": 0.1, "contact_atoms": 71, "contact_atoms_over_3.6_angstrom_from_the_semiconductors": 47, "structure_from_the_learned_potential": {"lattice_angstrom": [[0.0, 6.324, 0.0], [-13.502, 0.0, 0.0], [-0.699, 2.648, 38.323]], "species": ["Hf", "Hf", "Hf", "Hf", "Hf", "Hf", "Hf", "Hf", "Os", "Os", "Os", "Os", "Os", "Os", "Os", "Os", "Hf", "Hf", "Hf", "Hf", "Hf", "Hf", "Hf", "Hf", "Se", "Se", "Se", "Se", "Cd", "Se", "Cd", "Te", "Te", "Cd", "Cd", "Cd", "Te", "Se", "Cd", "Se", "Cd", "Se", "Cd", "Cd", "Te", "Cd", "Te", "Cd", "Te", "Se", "Cd", "Se", "Cd", "Se", "Cd", "Cd", "Te", "Cd", "Te", "Cd", "Te", "Se", "Cd", "Se", "Cd", "Se", "Cd", "Cd", "Te", "Cd", "Te", "Cd", "Te", "Se", "Cd", "Se", "Cd", "Se", "Cd", "Cd", "Cd", "Te", "Te", "Te", "Se", "Se", "Se", "Hf", "Hf", "Hf", "Hf", "Hf", "Cd", "Hf", "Hf", "Os", "Os", "Os", "Os", "Os", "Os", "Os", "Os", "Hf", "Hf", "Hf", "Hf", "Hf", "Hf", "Hf", "Hf", "Os", "Os", "Os", "Os", "Os", "Os", "Os", "Os", "Hf", "Hf", "Hf", "Hf", "Hf", "Hf", "Hf", "Hf", "Os", "Os", "Os", "Os", "Os", "Os", "Os", "Os"], "cartesian_positions_angstrom": [[-6.779, 0.601, -16.932], [-6.782, 3.759, -16.932], [-3.388, 3.762, -16.923], [-3.386, 0.606, -16.921], [-0.02, 3.752, -16.859], [-0.018, 0.59, -16.852], [-10.156, 3.755, -16.83], [-10.153, 0.593, -16.828], [-5.052, 5.346, -15.352], [-1.778, 5.338, -15.243], [-1.738, 2.169, -15.214], [-5.065, 2.184, -15.238], [-8.402, 5.337, -15.192], [-11.86, 2.163, -15.17], [-8.432, 2.175, -15.186], [-11.882, 5.33, -15.129], [-6.645, 3.836, -13.722], [-6.622, 0.538, -13.721], [-0.145, 3.787, -13.636], [-3.462, 3.821, -13.649], [-3.436, 0.643, -13.642], [-0.16, 0.502, -13.602], [-10.126, 3.814, -13.563], [-10.114, 0.494, -13.547], [-11.931, 2.152, -12.384], [-8.282, 2.171, -12.38], [-5.04, 5.41, -11.762], [-0.733, 5.264, -11.415], [-2.004, 2.406, -11.376], [-10.022, 5.296, -11.386], [-4.943, 2.285, -11.324], [-6.739, 1.667, -9.14], [-11.286, 1.811, -9.142], [-13.282, 6.233, -8.922], [-9.156, 0.048, -8.97], [-4.586, 6.228, -8.821], [-2.197, 1.434, -8.778], [-8.985, 4.788, -6.814], [-11.203, 3.224, -6.76], [-4.516, 4.668, -6.723], [-6.798, 3.238, -6.764], [0.056, 4.733, -6.74], [-2.192, 3.335, -6.688], [-9.002, 6.213, -4.5], [-11.252, 1.58, -4.5], [-4.501, 6.213, -4.5], [-6.751, 1.58, -4.5], [0.0, 6.213, -4.5], [-2.25, 1.58, -4.5], [-9.002, 4.744, -2.25], [-11.252, 3.273, -2.25], [-4.501, 4.744, -2.25], [-6.751, 3.273, -2.25], [0.0, 4.744, -2.25], [-2.25, 3.273, -2.25], [-9.002, 6.213, 0.0], [-11.252, 1.58, 0.0], [-4.501, 6.213, 0.0], [-6.751, 1.58, 0.0], [0.0, 6.213, 0.0], [-2.25, 1.58, 0.0], [-9.002, 4.744, 2.25], [-11.252, 3.273, 2.25], [-4.501, 4.744, 2.25], [-6.751, 3.273, 2.25], [0.0, 4.744, 2.25], [-2.25, 3.273, 2.25], [-9.002, 6.213, 4.5], [-11.252, 1.58, 4.5], [-4.501, 6.213, 4.5], [-6.751, 1.58, 4.5], [0.0, 6.213, 4.5], [-2.25, 1.58, 4.5], [-8.937, 4.626, 6.622], [-11.288, 3.413, 6.616], [-4.484, 4.938, 6.881], [-6.49, 3.308, 6.685], [-0.095, 4.714, 6.682], [-2.486, 3.282, 6.721], [-8.899, 0.315, 8.211], [-13.501, 0.416, 8.3], [-11.14, 1.772, 9.073], [-6.787, 1.74, 9.182], [-2.113, 1.957, 9.448], [-12.78, 4.868, 10.368], [-5.546, 4.782, 10.469], [-9.159, 4.819, 10.488], [-7.314, 0.166, 11.708], [-7.393, 3.196, 11.727], [-10.93, 0.156, 11.737], [-10.92, 3.204, 11.745], [-0.896, 0.145, 11.836], [-3.981, 0.127, 11.841], [-0.79, 3.218, 11.864], [-3.986, 3.142, 11.866], [-9.169, 1.673, 13.241], [-9.16, 4.849, 13.261], [-12.581, 1.659, 13.319], [-12.542, 4.838, 13.359], [-5.806, 4.796, 13.343], [-2.342, 4.776, 13.383], [-5.796, 1.696, 13.366], [-2.36, 1.672, 13.5], [-7.476, 0.094, 14.964], [-7.474, 3.262, 14.971], [-10.839, 0.092, 14.987], [-4.098, 0.076, 14.995], [-10.837, 3.256, 15.0], [-4.09, 3.241, 15.034], [-0.716, 0.079, 15.063], [-0.705, 3.241, 15.083], [-12.513, 1.661, 16.617], [-9.164, 1.667, 16.575], [-5.787, 1.66, 16.585], [-2.407, 1.656, 16.646], [-12.509, 4.829, 16.628], [-9.166, 4.834, 16.578], [-5.794, 4.83, 16.574], [-2.407, 4.826, 16.62], [-10.844, 0.086, 18.236], [-7.476, 0.088, 18.191], [-4.097, 0.084, 18.21], [-0.712, 0.082, 18.255], [-10.842, 3.245, 18.242], [-7.477, 3.247, 18.194], [-4.096, 3.245, 18.217], [-0.709, 3.243, 18.262], [-12.526, 1.659, 19.882], [-9.168, 1.663, 19.847], [-5.786, 1.665, 19.803], [-2.401, 1.661, 19.849], [-12.522, 4.821, 19.888], [-9.175, 4.825, 19.853], [-5.791, 4.828, 19.815], [-2.396, 4.824, 19.85]]}, "structure_relaxed_in_r2scan": {"lattice_angstrom": [[0.0, 6.324, 0.0], [-13.502, 0.0, 0.0], [-0.676, 2.656, 38.357]], "species": ["Hf", "Hf", "Hf", "Hf", "Hf", "Hf", "Hf", "Hf", "Os", "Os", "Os", "Os", "Os", "Os", "Os", "Os", "Hf", "Hf", "Hf", "Hf", "Hf", "Hf", "Hf", "Hf", "Se", "Se", "Se", "Se", "Cd", "Se", "Cd", "Te", "Te", "Cd", "Cd", "Cd", "Te", "Se", "Cd", "Se", "Cd", "Se", "Cd", "Cd", "Te", "Cd", "Te", "Cd", "Te", "Se", "Cd", "Se", "Cd", "Se", "Cd", "Cd", "Te", "Cd", "Te", "Cd", "Te", "Se", "Cd", "Se", "Cd", "Se", "Cd", "Cd", "Te", "Cd", "Te", "Cd", "Te", "Se", "Cd", "Se", "Cd", "Se", "Cd", "Cd", "Cd", "Te", "Te", "Te", "Se", "Se", "Se", "Hf", "Hf", "Hf", "Hf", "Hf", "Cd", "Hf", "Hf", "Os", "Os", "Os", "Os", "Os", "Os", "Os", "Os", "Hf", "Hf", "Hf", "Hf", "Hf", "Hf", "Hf", "Hf", "Os", "Os", "Os", "Os", "Os", "Os", "Os", "Os", "Hf", "Hf", "Hf", "Hf", "Hf", "Hf", "Hf", "Hf", "Os", "Os", "Os", "Os", "Os", "Os", "Os", "Os"], "cartesian_positions_angstrom": [[-6.778, 0.589, -16.887], [-6.78, 3.748, -16.889], [-3.382, 3.743, -16.906], [-3.382, 0.592, -16.898], [-0.017, 3.743, -16.846], [-0.014, 0.582, -16.839], [-10.143, 3.744, -16.804], [-10.142, 0.585, -16.804], [-5.049, 5.334, -15.335], [-1.766, 5.324, -15.252], [-1.711, 2.157, -15.214], [-5.062, 2.17, -15.256], [-8.401, 5.331, -15.198], [-11.862, 2.161, -15.196], [-8.428, 2.166, -15.227], [-11.864, 5.324, -15.168], [-6.612, 3.849, -13.641], [-6.573, 0.518, -13.644], [-0.171, 3.801, -13.627], [-3.514, 3.784, -13.622], [-3.467, 0.586, -13.597], [-0.164, 0.492, -13.615], [-10.116, 3.833, -13.529], [-10.114, 0.471, -13.522], [-11.947, 2.152, -12.437], [-8.303, 2.158, -12.454], [-5.013, 5.376, -11.71], [-0.818, 5.336, -11.416], [-2.033, 2.422, -11.359], [-10.052, 5.286, -11.345], [-5.002, 2.259, -11.399], [-6.77, 1.666, -9.141], [-11.287, 1.828, -9.132], [-13.277, 6.229, -8.952], [-9.164, 0.034, -8.962], [-4.609, 6.237, -8.843], [-2.209, 1.432, -8.763], [-8.994, 4.783, -6.781], [-11.221, 3.24, -6.766], [-4.528, 4.683, -6.714], [-6.8, 3.241, -6.79], [0.046, 4.741, -6.724], [-2.208, 3.345, -6.714], [-9.002, 6.213, -4.5], [-11.252, 1.58, -4.5], [-4.501, 6.213, -4.5], [-6.751, 1.58, -4.5], [0.0, 6.213, -4.5], [-2.25, 1.58, -4.5], [-9.002, 4.744, -2.25], [-11.252, 3.273, -2.25], [-4.501, 4.744, -2.25], [-6.751, 3.273, -2.25], [0.0, 4.744, -2.25], [-2.25, 3.273, -2.25], [-9.002, 6.213, 0.0], [-11.252, 1.58, 0.0], [-4.501, 6.213, 0.0], [-6.751, 1.58, 0.0], [0.0, 6.213, 0.0], [-2.25, 1.58, 0.0], [-9.002, 4.744, 2.25], [-11.252, 3.273, 2.25], [-4.501, 4.744, 2.25], [-6.751, 3.273, 2.25], [0.0, 4.744, 2.25], [-2.25, 3.273, 2.25], [-9.002, 6.213, 4.5], [-11.252, 1.58, 4.5], [-4.501, 6.213, 4.5], [-6.751, 1.58, 4.5], [0.0, 6.213, 4.5], [-2.25, 1.58, 4.5], [-8.967, 4.635, 6.616], [-11.312, 3.403, 6.669], [-4.508, 4.922, 6.846], [-6.533, 3.3, 6.745], [-0.151, 4.654, 6.554], [-2.512, 3.238, 6.794], [-9.008, 0.316, 8.239], [-13.626, 0.35, 8.23], [-11.266, 1.757, 9.069], [-6.846, 1.687, 9.183], [-2.177, 1.957, 9.496], [-12.872, 4.915, 10.145], [-5.538, 4.726, 10.483], [-9.183, 4.818, 10.6], [-7.315, 0.142, 11.768], [-7.413, 3.148, 11.748], [-11.048, 0.1, 11.755], [-11.004, 3.204, 11.757], [-0.82, 0.112, 11.885], [-3.95, 0.126, 11.836], [-0.702, 3.27, 11.87], [-3.934, 3.157, 11.901], [-9.141, 1.654, 13.332], [-9.147, 4.832, 13.368], [-12.542, 1.654, 13.407], [-12.473, 4.817, 13.465], [-5.791, 4.799, 13.396], [-2.303, 4.781, 13.437], [-5.775, 1.681, 13.395], [-2.301, 1.681, 13.508], [-7.462, 0.082, 14.998], [-7.458, 3.242, 15.001], [-10.801, 0.085, 15.033], [-4.068, 0.073, 14.996], [-10.796, 3.235, 15.034], [-4.063, 3.231, 15.068], [-0.677, 0.078, 15.103], [-0.67, 3.245, 15.121], [-12.487, 1.66, 16.673], [-9.136, 1.659, 16.635], [-5.768, 1.655, 16.623], [-2.389, 1.655, 16.677], [-12.492, 4.826, 16.691], [-9.136, 4.823, 16.633], [-5.77, 4.822, 16.618], [-2.382, 4.824, 16.669], [-10.821, 0.083, 18.29], [-7.45, 0.084, 18.243], [-4.078, 0.081, 18.241], [-0.688, 0.082, 18.296], [-10.822, 3.24, 18.289], [-7.449, 3.238, 18.246], [-4.076, 3.238, 18.258], [-0.689, 3.24, 18.304], [-12.498, 1.659, 19.918], [-9.141, 1.662, 19.89], [-5.767, 1.662, 19.847], [-2.377, 1.66, 19.88], [-12.492, 4.821, 19.927], [-9.148, 4.823, 19.892], [-5.77, 4.825, 19.853], [-2.378, 4.822, 19.881]]}}], "notes_on_the_results": {"notes": ["in cell 1 the two interfaces together are rich in the semiconductor's anions, as the search could choose among a face's endings and add atoms; a real contact with fewer to draw on could have another barrier", "at electron barriers under 0.14 eV the Fermi level is inside r²SCAN's own conduction band, whose electrons may hold the barrier up", "the search could add or remove atoms at the chemical potentials given, as if from a reservoir, and the interface energy includes what that gained; had the two crystals been their only source, with pure elements left over or the alloy's proportions shifted, the same cells would give 1.39 J/m², or less if those elements reacted in turn"]}, "run_times": ["structure search with the learned potential PET-MAD, 3 runs (84 to 136 atoms): 606 to 885 s each on 16 vCPUs (AMD EPYC).", "r²SCAN relaxation in our DFT code (135 atoms): 467 s on 16 vCPUs (Intel Xeon).", "r²SCAN single point in our DFT code (135 atoms): 1,023 s on 16 vCPUs (AMD EPYC)."]}